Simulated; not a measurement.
{"formula": "Fe3Pt2", "space_group": "I4/mmm", "property": "magnetic ground state among collinear orders", "method": {"name": "r²SCAN", "program": "dft", "known_error": "On metals of V to Ni other than oxides and halides in our tests, it told rightly whether a magnet has a net moment or is an antiferromagnet in 82 of 96, made strong magnets' net moments 14% too large on average, and gave moments to 13 of 22 that have no magnetic order. Its competing phases and elements may have used one too. Put on one zero, their energies agreed within 0.13 meV per atom in nine of ten, but about one magnetic run in fifty ended in another state."}, "notes": ["The moments are spins alone, and a site's is that within a sphere whose radius is about 0.4 of its atom's shortest bond.", "A label such as Fe1 counts that element's sites, in the structure's order.", "The values with spin–orbit coupling rest on a further run, with no atom moved and the spins started along c. All the others leave it out.", "Moments that are too large can reverse the polarisation's sign, as they do in iron.", "r²SCAN puts the magnetic metals Cr, Fe and Co too low in energy beside many of their compounds, so one that has been made can seem unstable, most of all where that element is among its competing phases.", "In our tests r²SCAN made most magnetic metals' net moments too large, a few by over half. A weak moment can be several times too large, and even a large one may not be real."], "caution": "Some of these results are doubtful; see the notes after them.", "values": {"magnetic_order": "ferromagnetic", "kind_of_order_is_decided_in_this_method": true, "net_moment_μB_per_formula_unit": 10.17, "magnetisation_T": 1.74, "site_moments_μB": {"Fe1": 3.32, "Fe2": 3.17, "Pt": 0.43}, "spin_polarisation_at_fermi_level_percent": -53, "with_spin_orbit": {"sizes_of_spin_moments_μB": {"Fe": {"from": 3.19, "to": 3.33}, "Pt": 0.44}, "net_spin_moment_μB_per_formula_unit": 10.26}, "without_it_on_the_same_k_points": {"sizes_of_spin_moments_μB": {"Fe": {"from": 3.2, "to": 3.35}, "Pt": 0.45}, "net_spin_moment_μB_per_formula_unit": 10.31}, "list_of_orders": [{"order": "parallel spins", "energy_meV_per_magnetic_atom": 0}, {"order": "spins opposed in none of the Fe2–Fe2 pairs at 2.56 Å and all of the Fe1–Fe2 pairs at 3.68 Å", "energy_meV_per_magnetic_atom": 47}, {"order": "spins opposed in 1/4 of the Fe2–Fe2 pairs at 2.56 Å and none of the Fe1–Fe2 pairs at 3.68 Å", "energy_meV_per_magnetic_atom": 162}, {"order": "spins opposed in all of the Fe2–Fe2 pairs at 2.56 Å and none of the Fe1–Fe2 pairs at 3.68 Å", "energy_meV_per_magnetic_atom": 206}]}, "structure": {"cell": {"a": 2.747, "c": 18.068}, "sites": [["Fe", "2a", 0, 0, 0], ["Fe", "4e", 0, 0, 0.2039], ["Pt", "4e", 0, 0, 0.3954]], "relaxed_in": "r²SCAN", "starting_structure": "a calculated one from the Alexandria database"}, "ground_state": {"method": "r²SCAN", "program": "dft", "energy_above_hull_meV_per_atom": 26}, "notes_on_the_results": {"notes": ["By their coarse meshes of k-points, the list's energies can be several meV off.", "The polarisation is averaged over about 0.1 eV, and is negative since it favours the minority spin.", "Another structure of this formula, one built by analogy with a form of Fe₃Ni₂, in space group P4/mmm, lies 10 meV per atom below the crystal.", "This is the lowest state found from 13 collinear starts. The list's distances and energies, per Fe, are from rougher runs with fewer k-points, on the structure relaxed from parallel spins. With the two compared states relaxed and with the full k-points, the best other state lies 43 meV per Fe higher. The list leaves out further states, from +165 up."]}}